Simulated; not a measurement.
{"subject": "diamond with Ge on 3.12% of the C sites (5.5×10²¹ cm⁻³)", "series": ["Dopants on 3.12% of the C sites of diamond (5.5×10²¹ cm⁻³)", "Ge in diamond"], "host": {"name": "diamond", "space_group": "Fd-3m", "conventional_vectors_ang": {"a": [3.56, 0.0, 0.0], "b": [0.0, 3.56, 0.0], "c": [0.0, 0.0, 3.56]}, "about": "Its lattice was relaxed beforehand in our DFT code, with r²SCAN.", "conduction_edge_at": "0.73 of the way from Γ to X", "valence_edge_at": "Γ"}, "cell": {"about": "One neutral dopant in a periodic cell with the undoped lattice, so the dopants form an ordered array, all of them substitutional, with no pairs, clusters or compensating defects. It doesn't show whether so much can be dissolved, or how much of it would be active in a real sample. In particular, one neutral dopant can't form a negative DX centre by taking another's electron.", "formula": "C31Ge", "nearest_dopants_apart_ang": 6.2, "vectors_ang": [[-3.56, 3.56, 3.56], [3.56, -3.56, 3.56], [3.56, 3.56, -3.56]]}, "structure": {"method": "r²SCAN in VASP 6.6.1 (our patched build), on a k-mesh of 4×4×4, shifted off Γ, with our own optimiser. PBEsol first relaxed 6 starts with no symmetry in a cell of 64 atoms: the dopant on its site, with its neighbours moved out or in, with a bond broken in either of two ways, and shaken. r²SCAN then relaxed the lowest few there, each with the symmetry that it nearly had, and the best once more with no symmetry and a bond stretched. The lowest, and up to three others that might be lower at this concentration, were then relaxed in this cell. A form with less symmetry is taken only if it's lower by about 0.03 eV. In r²SCAN, a dopant whose valence differs from the replaced atom's began with a moment, and unless one is given lost it, or was lower without it. A hybrid's own relaxation, which wasn't run, might trap a carrier that this leaves free.", "site": "C site, beside 4 C", "point_group": "-43m", "keeps_the_site's_symmetry": true, "dopant's_move_ang": 0.0, "bonds_ang": ["C 1.766", "C 1.766", "C 1.766", "C 1.766"], "the_replaced_atom's_bonds_ang": ["C 1.541", "C 1.541", "C 1.541", "C 1.541"], "atoms_near_the_dopant_ang": ["Ge 0.000 0.000 0.000", "C -1.019 -1.019 -1.019", "C 1.019 1.019 -1.019", "C 1.019 -1.019 1.019", "C -1.019 1.019 1.019", "C 0.023 -1.813 1.813", "C 0.023 1.813 -1.813", "C -1.813 0.023 1.813", "C 1.813 1.813 -0.023", "C 1.813 -0.023 1.813", "C -1.813 1.813 0.023", "C -0.023 1.813 1.813", "C -0.023 -1.813 -1.813", "C 1.813 0.023 -1.813", "C 1.813 -1.813 0.023", "C -1.813 -0.023 -1.813", "C -1.813 -1.813 -0.023", "C -0.869 -2.678 0.869", "C 2.678 -0.869 -0.869", "C -0.869 0.869 -2.678", "C -2.678 -0.869 0.869", "C -2.678 0.869 -0.869", "C -0.869 2.678 -0.869", "C -0.869 -0.869 2.678", "C 2.678 0.869 0.869", "C 0.869 -0.869 -2.678", "C 0.869 -2.678 -0.869", "C 0.869 2.678 0.869", "C 0.869 0.869 2.678"]}, "lattice_strain": {"method": "r²SCAN in VASP 6.6.1 (our patched build): the doped cell's stress, less the undoped cell's and corrected for the plane waves' cutoff and the forces left on its atoms, over the host's stiffness. This is the strain that would free the cell, to first order, averaged over the dopant's orientations. It includes the free carriers' own effect. The bands below are at the undoped lattice, and the gap's further change is the undoped host's under this strain, in r²SCAN.", "known_error": "Against measured lattices, for 17 dopants in Si, Ge, diamond, GaAs, GaSb and two oxides, the median error in the strain over the dopants' density was 0.25 Å³, or 9%, with every sign right, which passed our check. In those oxides, Nb's in SrTiO₃ was 1% too large, and Sn's in In₂O₃ 37% too small. It has no layered host.", "mean_linear_strain_percent": 2.096, "linear_strain_over_the_dopants'_density_ang3": 3.78, "gap's_further_change_eV": -0.145}, "bands": {"method": "Each method is a self-consistent run in VASP 6.6.1 (our patched build) on the structure above, with a Gaussian smearing of 0.08 eV and no spin–orbit coupling. Our own script unfolds its orbitals by projecting them on the host's Bloch states. A doped cell's band edge is where most of the weight of the host's edge state has gone, so the dopant's own states may lie in the gap beyond it. Where the dopant splits degenerate states, an edge or valley is the mean of those that fold onto one k-point of the cell. Changes are from the same cell with no dopant, and an edge's own shift is against the mean potential at the cores of the host's atoms beyond the dopant's neighbours. A share on an atom is that of the weight within all the atoms' spheres. Carriers count as free where over half of their orbital (or 35%, if that gives a whole number of them) lies on the host's few states nearest the edge, or nearly all on its nearest dozen, and the edge itself holds some. Two filled orbitals that share one such state evenly count as one. The plane waves reach 430 eV, with the PAW files C_GW and Ge_d_GW. The array folds host states near the conduction edge onto each other, and the dopant's self-consistent potential mixes them. The scattering potential is the root-mean-square matrix element between those that first become nearly level, about 0.34 eV from the edge and 1.25 Å⁻¹ apart, times the cell's volume. Where a second band is nearly level at the same wavevector, the mean includes the element with it too, which may be zero by symmetry. In the Born approximation the rate of scattering between them goes as its square. It isn't a mobility, and says nothing of scattering between other states. It's left out where the dopant mixes them strongly with further levels.", "known_error": "For 11 isovalent dopants in tetrahedral hosts and In₂O₃, HSE06's change of gap, with the lattice free, always had the measured sign, and a median error of 0.02 eV, or 18% (15 to 34% in the meta-GGAs). It missed our check on the differences between one host's dopants. In our tests on F in ZnO and Al in Si, a cutoff of 620 eV with finer grids moved the meta-GGAs' change of gap, Fermi level and mass by at most 1%. For Al in 54 atoms of Si, a finer k-mesh moved HSE06's by 3%, 1% and under 1%. The array's shape matters. For 147 dopants in two shapes of cell, scaled to one concentration, r²SCAN's change of gap differed by a median of 0.012 eV (28% of it), and for one in ten by over 0.04 eV, or more than its own size.", "HSE06, a screened hybrid": {"k_mesh": "3×3×3, through Γ", "spin": "It was run without spin.", "outcome": "It gives no free carriers.", "undoped_gap_eV": 5.296, "gap_change_eV": -0.363, "conduction_edge": {"shift_eV": -0.021, "weight_kept_percent": 93, "on_the_dopant_percent": 8.3}, "valence_edge": {"shift_eV": 0.342, "weight_kept_percent": 85, "on_the_dopant_percent": 9.2, "split_between": [{"shift_eV": -2.058, "weight_percent": 10}, {"shift_eV": 0.342, "weight_percent": 85}]}, "gap_between_the_cell's_filled_and_empty_bands_at_the_k_points_run_eV": 4.932, "conduction_band_at_the_level_that_one_electron_for_each_dopant_would_reach": {"slope_over_the_undoped_band's": 0.97, "at_each_pair_of_k_points": [0.96, 0.96, 0.97, 0.97], "with_only_the_seven_nearest_put_down_to_the_array": 0.96, "with_the_array's_own_slowing": 0.92, "weight_kept_percent": 90, "on_the_dopant_percent": 7.7, "mostly_in_its_shell": "d", "on_the_replaced_atom_when_undoped_percent": 3.1}, "scattering_potential_for_electrons_eV_ang3": 23.0}, "r²SCAN, a meta-GGA": {"k_mesh": "6×6×6, shifted off Γ", "spin": "It was run without spin.", "outcome": "It gives no free carriers.", "undoped_gap_eV": 4.331, "gap_change_eV": -0.343, "conduction_edge": {"shift_eV": 0.002, "weight_kept_percent": 93, "on_the_dopant_percent": 7.7}, "valence_edge": {"shift_eV": 0.345, "weight_kept_percent": 85, "on_the_dopant_percent": 9.0, "split_between": [{"shift_eV": -2.006, "weight_percent": 10}, {"shift_eV": 0.345, "weight_percent": 85}]}, "gap_between_the_cell's_filled_and_empty_bands_at_the_k_points_run_eV": 3.984, "conduction_band_at_the_level_that_one_electron_for_each_dopant_would_reach": {"slope_over_the_undoped_band's": 0.97, "at_each_pair_of_k_points": [0.96, 0.97, 0.97, 0.97], "with_only_the_seven_nearest_put_down_to_the_array": 0.96, "with_the_array's_own_slowing": 0.93, "weight_kept_percent": 89, "on_the_dopant_percent": 7.1, "mostly_in_its_shell": "d", "on_the_replaced_atom_when_undoped_percent": 3.1}, "scattering_potential_for_electrons_eV_ang3": 23.0}, "TASK, a meta-GGA made for band gaps": {"k_mesh": "6×6×6, shifted off Γ", "spin": "It was run without spin.", "outcome": "It gives no free carriers.", "undoped_gap_eV": 4.302, "gap_change_eV": -0.329, "conduction_edge": {"shift_eV": 0.029, "weight_kept_percent": 92, "on_the_dopant_percent": 7.2}, "valence_edge": {"shift_eV": 0.358, "weight_kept_percent": 86, "on_the_dopant_percent": 8.5, "split_between": [{"shift_eV": -2.231, "weight_percent": 8}, {"shift_eV": 0.358, "weight_percent": 86}]}, "gap_between_the_cell's_filled_and_empty_bands_at_the_k_points_run_eV": 3.957, "conduction_band_at_the_level_that_one_electron_for_each_dopant_would_reach": {"slope_over_the_undoped_band's": 0.97, "at_each_pair_of_k_points": [0.96, 0.97, 0.97, 0.97], "with_only_the_seven_nearest_put_down_to_the_array": 0.96, "with_the_array's_own_slowing": 0.93, "weight_kept_percent": 89, "on_the_dopant_percent": 6.6, "mostly_in_its_shell": "d", "on_the_replaced_atom_when_undoped_percent": 3.1}, "scattering_potential_for_electrons_eV_ang3": 25.0}, "LAK, a meta-GGA made for gaps and bonding": {"k_mesh": "6×6×6, shifted off Γ", "spin": "It was run without spin.", "outcome": "It gives no free carriers.", "undoped_gap_eV": 4.751, "gap_change_eV": -0.38, "conduction_edge": {"shift_eV": 0.004, "weight_kept_percent": 92, "on_the_dopant_percent": 7.4}, "valence_edge": {"shift_eV": 0.384, "weight_kept_percent": 84, "on_the_dopant_percent": 9.4, "split_between": [{"shift_eV": -2.004, "weight_percent": 10}, {"shift_eV": 0.384, "weight_percent": 84}]}, "gap_between_the_cell's_filled_and_empty_bands_at_the_k_points_run_eV": 4.346, "conduction_band_at_the_level_that_one_electron_for_each_dopant_would_reach": {"slope_over_the_undoped_band's": 0.97, "at_each_pair_of_k_points": [0.96, 0.97, 0.97, 0.97], "with_only_the_seven_nearest_put_down_to_the_array": 0.96, "with_the_array's_own_slowing": 0.93, "weight_kept_percent": 89, "on_the_dopant_percent": 6.9, "mostly_in_its_shell": "d", "on_the_replaced_atom_when_undoped_percent": 3.1}, "scattering_potential_for_electrons_eV_ang3": 24.0}, "agreement": "The methods agree on the number of free carriers. At the undoped lattice the gap narrows in HSE06, r²SCAN, TASK and LAK."}, "run_times": ["PBEsol relaxation of a doped cell in VASP, 6 runs (64 atoms): 73 to 223 s each on 8 vCPUs (AMD EPYC, Intel Xeon).", "r²SCAN relaxation of a doped cell in VASP, 2 runs (32 to 64 atoms): 159 to 256 s each on 8 vCPUs (AMD EPYC).", "r²SCAN relaxation of a doped cell in VASP (64 atoms): 619 s on 32 vCPUs (AMD EPYC).", "r²SCAN stress of the doped cell in VASP (32 atoms): 152 s on 8 vCPUs (AMD EPYC).", "r²SCAN stress of the undoped cell in VASP (32 atoms): 133 s on 8 vCPUs (AMD EPYC).", "r²SCAN bands of the doped cell in VASP (32 atoms): 160 s on 8 vCPUs (AMD EPYC).", "r²SCAN bands of the undoped cell in VASP (32 atoms): 148 s on 16 vCPUs (AMD EPYC).", "TASK bands of the doped cell in VASP (32 atoms): 161 s on 8 vCPUs (AMD EPYC).", "TASK bands of the undoped cell in VASP (32 atoms): 151 s on 16 vCPUs (AMD EPYC).", "LAK bands of the doped cell in VASP (32 atoms): 167 s on 8 vCPUs (AMD EPYC).", "LAK bands of the undoped cell in VASP (32 atoms): 89 s on 16 vCPUs (AMD EPYC).", "HSE06 bands of the doped cell in VASP (32 atoms): 1,084 s on 16 vCPUs (Intel Xeon).", "HSE06 bands of the undoped cell in VASP (32 atoms): 413 s on 32 vCPUs (AMD EPYC)."]}